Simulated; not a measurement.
{"formula": "MnNi", "space_group": "P4/mmm", "property": "relaxed structure and ground state", "method": {"name": "AM05", "program": "VASP 6.6.1", "in_general": "The crystal is relaxed with density functional theory in VASP, a plane-wave PAW code, using AM05, a GGA functional, with spin. DFT starts from a learned potential's guess (PET-MAD or PET-OMat) where that lies near the starting structure, and from the starting structure too where the guess goes far. A few collinear magnetic orders are tried wherever a moment survives, and the relaxation keeps the starting symmetry unless such an order lowers it. All this is at 0 K, for perfectly ordered crystals, without zero-point energy, spin–orbit coupling, a Hubbard U or long-range dispersion forces. VASP gives the energies, forces and stresses, and our own optimiser moves the atoms and the cell, with the stress corrected for the finite cutoff."}, "caution": "Some of these results are doubtful; see the notes after them.", "structure": {"cell": {"a": 2.491, "c": 3.549}, "sites": [["Mn", "1a", 0, 0, 0], ["Ni", "1d", 0.5, 0.5, 0.5]], "relaxed_in": "AM05", "starting_structure": "a calculated one from the Open Quantum Materials Database", "before_relaxation": {"space_group": "P4/mmm", "cell": {"a": 2.703, "c": 3.289}, "sites": [["Mn", "1a", 0, 0, 0], ["Ni", "1d", 0.5, 0.5, 0.5]]}}, "values": {"volume_Å3_per_atom": 11.01, "density_g_per_cm3": 8.57, "formation_energy_eV_per_atom": -0.132, "band_gap_eV": 0.0, "magnetic_order": "antiferromagnetic", "net_spin_moment_μB_per_formula_unit": 0.0, "largest_atomic_spin_moment_μB": 2.79}, "notes_on_the_results": {"notes": ["Relaxed MnNi: space group P4/mmm, 2 atoms in the primitive cell, 11.01 Å³ per atom, 8.57 g/cm³", "Neighbours: Mn has 4 Mn at 2.49 Å and 8 Ni at 2.50 Å [cuboctahedron]. Ni has 4 Ni at 2.49 Å and 8 Mn at 2.50 Å [cuboctahedron].", "DFT ends in this structure both from the starting structure and from a learned potential's guess.", "Formation energy: −0.132 eV per atom, from fcc Mn (space group Fm-3m, not its usual form) and ferromagnetic fcc Ni (space group Fm-3m).", "Magnetism: antiferromagnetic, with no net moment. Spins are opposed in all of the Mn–Mn pairs at 2.49 Å and in none at 3.52 Å. The spins form alternating (110) layers, 1.8 Å apart. The moments within atomic spheres, whose radii are about 0.4 of each atom's shortest bond and so grow with it, are Mn ±2.79 μB.", "This is the lowest state found from 19 collinear starts. On one structure close to the final one, rougher runs with fewer k-points give the states these energies in meV per Mn, by the share of Mn–Mn pairs that are opposed: this order (all at 2.49 Å and none at 3.55 Å), −374; all at 2.49 Å and all at 3.55 Å, −263; half at 2.49 Å and none at 3.55 Å, −100; parallel (1.6 μB on Mn), 0. With each relaxed and with the full k-points, this state lies 379 meV per Mn below parallel spins. The list leaves out further states, from +71 up.", "This order's structure is far from that of the state with which it's compared, and no relaxation from it ended with parallel spins, so their difference isn't counted as a coupling.", "Band gap (AM05): none, so it is a metal. Its electrons could fill whole bands, but these overlap the next by at least 1.62 eV. The density of states at the Fermi level, averaged over about 0.1 eV, is 0.22 per eV per atom."]}, "run_times": {"this_calculation": ["The learned potential PET-OMat, first guess at the structure, which DFT may not use (2 atoms): 12 s on 4 vCPUs (AMD EPYC).", "VASP, AM05 single point, 28 runs (spin-polarised, light settings): from 14 s (2 atoms, 192 k-points) to 3.5 min (8 atoms, 448 k-points) on 16 vCPUs, summing to 20 min.", "The learned potential PET-OMat, finite-difference Hessian to precondition DFT's relaxation, 23 runs: from 8 s to 13 s (both of those: 4 atoms) on 4 vCPUs (AMD EPYC), summing to 4.0 min.", "VASP, AM05 relaxation, 23 runs: from 50 s (2 atoms, 686 k-points, spin-polarised, 4 steps) to 10 min (4 atoms, 15×15×15 k-mesh, spin-polarised, 5 steps) on 16 vCPUs, summing to 81 min.", "VASP, AM05 single point with band energies (4 atoms, 2,420 k-points, bands at 249 k-points, spin-polarised): 2.2 min on 16 vCPUs (AMD EPYC).", "Together these used 28 vCPU-hours."]}}